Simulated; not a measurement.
{"formula": "Zr2Ni5Ir", "space_group": "Pbam", "property": "electric field gradients and quadrupole couplings", "method": {"name": "r²SCAN", "program": "our DFT code", "known_error": "These runs use's own PAW data, which differ from the ground state's."}, "notes": ["The gradients are for atoms at rest. Vzz is the tensor's principal value of largest size. A coupling is the size of eQVzz/h, for the isotope's tabulated quadrupole moment Q (Stone, IAEA, INDC(NDS)-0833, 2021). A site's number counts its element's sites in the structure's order.", "Spin–orbit coupling is left out, which can move the gradients at and beside Ir. In our tests it moved some heavy elements' by next to nothing, and Bi's in Bi₂Se₃ by over half."], "caution": "Some of these results are doubtful; see the notes after them.", "structure": {"cell": {"a": 5.326, "b": 10.64, "c": 3.764}, "sites": [["Zr", "4g", 0.2541, 0.3733, 0], ["Ni", "2b", 0, 0, 0.5], ["Ni", "4g", 0.2481, 0.1267, 0], ["Ni", "4h", 0, 0.7511, 0.5], ["Ir", "2d", 0, 0.5, 0.5]], "relaxed_in": "r²SCAN", "starting_structure": "a guess, made by putting other elements into a known structure and scaling its cell"}, "values": {"sites": {"Zr": {"Vzz_1e21_V_per_m2": 1.0, "asymmetry": 0.51, "isotope": "91Zr", "quadrupole_coupling_size_MHz": 4.24, "highest_NQR_line_MHz": 1.22}, "Ni1": {"Vzz_1e21_V_per_m2": -2.53, "asymmetry": 0.54, "isotope": "61Ni", "quadrupole_coupling_size_MHz": 9.89, "highest_NQR_line_MHz": 5.18}, "Ni2": {"Vzz_1e21_V_per_m2": -2.43, "asymmetry": 0.2, "isotope": "61Ni", "quadrupole_coupling_size_MHz": 9.51, "highest_NQR_line_MHz": 4.78}, "Ni3": {"Vzz_1e21_V_per_m2": -2.25, "asymmetry": 0.24, "isotope": "61Ni", "quadrupole_coupling_size_MHz": 8.81, "highest_NQR_line_MHz": 4.45}, "Ir": {"Vzz_1e21_V_per_m2": -15.7, "asymmetry": 0.2, "Vzz_axis": "at 42° to its shortest bond (to Ni)", "isotope": "191Ir", "quadrupole_coupling_size_MHz": 310, "highest_NQR_line_MHz": 156}}}, "ground_state": {"method": "r²SCAN", "program": "our DFT code", "energy_above_hull_meV_per_atom": 13, "magnetic_order": "none"}, "notes_on_the_results": {"notes": ["By Löwdin's projections in our DFT code, Ir's d orbitals hold 8.11 electrons, and dxy + dx²−y² − (dxz + dyz)/2 − dz² is 0.00, with z along the axis of Vzz. These counts move charge from anions to cations, so they compare only between sites with like neighbours, and to about 0.03 electron. A positive imbalance makes Vzz more positive, but uneven p orbitals, which aren't counted, often outweigh it.", "The gradient at Ir is less sure than the known error says.", "The gradient at Ni1, Ni2 and Ni3 is less sure than the known error says. In our repeats of gradients over 0.3 × 10²¹ V/m² that passed our other checks, our DFT code's and VASP's sizes differed by over a quarter at 17 of 48 sites of Ni, against 4% of the sites of most other elements.", "At Zr, Ni1, Ni2 and Ni3, a coarser mesh of k-points may change the gradient by up to a quarter, or by 0.04 × 10²¹ V/m² where it is small."]}, "run_times": {"this_property": ["Our DFT code, r²SCAN single point with electric field gradients (16 atoms, 864 k-points): 82 s on 4 vCPUs (Intel Xeon).", "Our DFT code, r²SCAN single point with electric field gradients on a coarser k-mesh as a check (16 atoms, 420 k-points): 2.5 min on 4 vCPUs (Intel Xeon).", "Our DFT code, r²SCAN single point (16 atoms, 420 k-points): 14 s on 16 vCPUs (AMD EPYC).", "Together these used 19 vCPU-minutes."]}}